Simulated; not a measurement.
{"formula": "Cs5AsS4Cl2", "space_group": "Amm2", "property": "electric field gradients and quadrupole couplings", "method": {"name": "r²SCAN+rVV10", "program": "dft", "known_error": "In our tests on 74 crystals, 83 quadrupole couplings of various elements lay typically 10% from the measured ones, and within 25% four times in five, though small ones can be far off."}, "notes": ["The gradients are for atoms at rest. Vzz is the tensor's principal value of largest size. A coupling is the size of eQVzz/h, for the isotope's tabulated quadrupole moment Q (Stone, IAEA, INDC(NDS)-0833, 2021). A site's number counts its element's sites in the structure's order.", "The remaining notes are on the crystal's structure and ground state.", "The gap in r²SCAN+rVV10 is typically 20 to 30% too narrow, by our tests."], "caution": "Some of these results are doubtful; see the notes after them.", "values": {"sites": {"Cs1": {"Vzz_1e21_V_per_m2": -5.03, "asymmetry": 0.9, "isotope": "133Cs", "quadrupole_coupling_size_MHz": 0.417, "highest_NQR_line_MHz": 0.082}, "Cs2": {"Vzz_1e21_V_per_m2": 8.63, "asymmetry": 0.69, "isotope": "133Cs", "quadrupole_coupling_size_MHz": 0.716, "highest_NQR_line_MHz": 0.146}, "As": {"Vzz_1e21_V_per_m2": 1.09, "asymmetry": 0.01, "isotope": "75As", "quadrupole_coupling_size_MHz": 8.16, "highest_NQR_line_MHz": 4.08}, "S1": {"Vzz_1e21_V_per_m2": 21.8, "asymmetry": 0.04, "isotope": "33S", "quadrupole_coupling_size_MHz": 36.6, "highest_NQR_line_MHz": 18.3}, "S2": {"Vzz_1e21_V_per_m2": 22.0, "asymmetry": 0.05, "isotope": "33S", "quadrupole_coupling_size_MHz": 36.9, "highest_NQR_line_MHz": 18.4}, "Cl": {"Vzz_1e21_V_per_m2": -1.38, "asymmetry": 0.27, "Vzz_axis": "along c", "isotope": "35Cl", "quadrupole_coupling_size_MHz": 2.73, "highest_NQR_line_MHz": 1.38}}}, "structure": {"cell": {"a": 10.252, "b": 11.155, "c": 8.099}, "sites": [["Cs", "2a", 0, 0, 0], ["Cs", "8f", 0.2628, 0.186, 0.4926], ["As", "2b", 0.5, 0, 0.9637], ["S", "4c", 0.3258, 0, 0.1183], ["S", "4e", 0.5, 0.1556, 0.803], ["Cl", "4d", 0, 0.2434, 0.7434]], "relaxed_in": "r²SCAN+rVV10", "starting_structure": "a calculated one, made by putting other elements into a structure from the Materials Project or the Crystallography Open Database and relaxing it with the learned potential PET-OMat"}, "ground_state": {"method": "r²SCAN+rVV10", "program": "dft", "energy_above_hull_meV_per_atom": 80, "magnetic_order": "none"}, "notes_on_the_results": {"notes": ["By Löwdin's projections, Cl's p orbital along the axis of Vzz holds 1.83 electrons, and the two across it 1.83 each on average. These counts move charge from anions to cations, so they compare only between sites with like neighbours, and to about 0.03 electron. In our tests an imbalance of under 0.2 electron followed the gradient poorly.", "Where the asymmetry is near 1, Vzz's sign and axis say little."]}, "run_times": {"this_property": ["r²SCAN+rVV10 single point with electric field gradients (12 atoms, 96 k-points): 62 s on 4 vCPUs (Intel Xeon).", "r²SCAN+rVV10 single point (12 atoms, 96 k-points): 85 s on 4 vCPUs (Intel Xeon).", "Together these used 9.8 vCPU-minutes."]}}